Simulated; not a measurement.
{"formula": "Ho3ReB7", "space_group": "Cmcm", "property": "barrier to an atom's migration", "of": {"atom": "B", "mechanism": "vacancy", "path": "the easiest that leads in all three directions"}, "method": {"name": "r²SCAN in a supercell, on paths from nudged elastic bands in the learned potential PET-OMat", "program": "Our DFT code, with UPET 0.3.1 and ASE 3.30 for the paths", "known_error": ""}, "notes": ["The barrier is the least energy, above the lowest form of one isolated vacancy, at which the hops that were found join into one network in three directions. The energy to make the vacancy, its binding to other defects, and zero-point motion are left out.", "The supercell has 66 atoms and repeats every 9.3 Å, with the crystal's lattice held. The vacancy is neutral, since the crystal is a metal.", "The potential's own figures and the size corrections come from structures that the learned potential PET-OMat relaxed and DFT didn't. The potential was trained on PBE.", "Each energy has its own size correction, for the strain between the defect and its periodic copies, which the potential finds in a cell of 264 atoms.", "An element's sites are numbered in the order in which the structure lists them.", "The search follows a limited number of forms and hops, and can miss a lower path.", "Fixed settings of the search for hops, unless a run says otherwise: BFGS relaxes the defect's forms to 0.015 eV/Å or for 150 steps, whichever comes first. Each hop is first relaxed halfway along, in up to 5 of the roomiest ways past the atoms in between. Only hops that may bear on a barrier, and a few more, get a band, by one of those ways. Another way gets one only if its middle lies below that band's top, so a lower way can be missed. A band starts with 5 to 9 images between its ends, and has springs of 1 eV/Å² and the improved tangent. FIRE moves it to 0.3 eV/Å or for 25 steps, and then, with its top image climbing and looser limits for the others, to 0.04 eV/Å or for 80 steps. A band that passes a resting place is split there. A top image that hasn't settled is then moved on its own, by BFGS. A hop is given up if its ends relax to other places, if over 0.12 eV/Å is left on its top image, or if an atom jumps over 2.2 Å between images. In a larger cell BFGS relaxes each form and saddle to 0.01 eV/Å or for 110 steps, with a saddle kept from moving along its unstable mode, or along its band if none is found. It counts as lost there if its fastest atom's distance to one of its 4 nearest neighbours changes by over 0.3 Å. Any band still running 120 minutes into the search is stopped, and so is any relaxation at 180 minutes.", "Fixed settings of the denser bands in PET-OMat: up to 12 hops that still have no saddle, and may decide the easiest path or the barrier that was asked for, get such bands from two starts, and keep the lower. Those have 7 to 35 images between their ends, whatever number the run has set, and springs of 5 eV/Å². FIRE moves them whole for up to 250 steps, and only then do their top images climb, by BFGS. They are given up 220 minutes into the search, and in this potential the search's other two limits on time are 180 minutes longer than usual.", "Fixed settings of DFT's correction of a hop: it takes up to 10 quasi-Newton steps, which start from the potential's force constants and move no atom over 0.2 Å. They end once the next is predicted to change the energy by under 0.02 eV, or 0.06 after the last that is allowed, and that change is added. A saddle whose first forces reach 0.15 eV/Å (rms) is also tested by a step off it, if any step is left.", "The values leave out spin–orbit coupling.", "The remaining notes are on the crystal's structure and ground state.", "Ho is calculated as trivalent, with its 4f electrons held in the core, so their moment and levels are left out. Its PAW file is pslibrary's, regenerated with an added f projector that was set by agreement with VASP."], "caution": "Some of these results are doubtful; see the notes after them.", "structure": {"cell": {"a": 3.515, "b": 15.692, "c": 9.309}, "sites": [["Ho", "4c", 0, 0.2421, 0.25], ["Ho", "8f", 0, 0.1051, 0.5597], ["Re", "4c", 0, 0.0531, 0.25], ["B", "4c", 0, 0.456, 0.25], ["B", "8f", 0, 0.2727, 0.5342], ["B", "8f", 0, 0.368, 0.6504], ["B", "8f", 0, 0.4797, 0.5955]], "relaxed_in": "r²SCAN", "starting_structure": "a calculated one from the Materials Project"}, "values": {"barrier_in_all_three_directions_eV": 3.44, "hops_calculated_in_DFT": [{"between": "B2 and B2", "length_Å": 2.0, "saddle_above_the_lowest_form_eV": 2.93}, {"between": "B4 and B4", "length_Å": 1.89, "direction": "in the bc plane", "saddle_above_the_lowest_form_eV": 3.44}], "energy_above_the_lowest_form_eV": {"B1": 0.0, "B2": 0.07}, "neighbours_of_the_moving_atom": {"at_the_limiting_saddle": "4 B at 2.49 to 2.62 Å and 4 Ho at 2.55 Å", "nearest_other_atom_there": "Re at 2.83 Å", "nearest_B_there_had_they_not_moved": "2.43 to 2.50 Å", "nearest_B_when_it_is_on_its_lattice_site": "3 at 1.76 to 1.89 Å"}, "size_correction_in_the_barrier_eV": 0.0, "by_the_learned_potential_alone": {"barrier_in_all_three_directions_eV": 3.9, "energies_along_the_limiting_hop_without_size_correction_eV": [0.83, 1.43, 2.93, 3.88, 3.18, 1.6, 0.83], "limiting_hop_bows_by_Å": 0.0}}, "ground_state": {"method": "r²SCAN", "program": "our DFT code", "energy_above_hull_meV_per_atom": 0, "magnetic_order_without_4f_moments": "ferromagnetic", "kind_of_order_is_decided_in_this_method": false}, "notes_on_the_results": {"notes": ["As the potential relaxes it, without DFT, the vacancy is lowest at B2. It is 0.07 eV higher at B1, 0.66 eV higher at B3 and 0.80 eV higher at B4.", "The potential's figures are counted from its own lowest form, which it puts 0.07 eV below the one that is lowest in r²SCAN.", "The path also needs 3 other kinds of hop, with lower saddles, which this calculation left to the potential.", "The vacancy and the saddle were both started with a spin, and ended with none.", "On the potential's vacancy and saddle, r²SCAN found forces of 0.17 eV/Å (rms). Relaxing them in r²SCAN moved atoms by up to 0.05 Å. That took 1 step for the vacancy and 4 steps for the saddle.", "Of 6 candidate hops, the potential has a finished band for each. With no correction for the cell's size, it has the limiting hop's top at 3.88 eV. The lowest hops that this calculation left to the potential are one from B1 to B4, of 1.76 Å in the bc plane, with its top at 1.54 eV; one from B3 to B4, of 1.83 Å along ⟨021⟩, at 2.34 eV; one from B3 to B3, of 1.86 Å along c, at 2.53 eV.", "The easiest path, which crosses the crystal in the ac plane, takes 2.93 eV, by a calculation that rests partly on structures which only the potential relaxed.", "The potential's own barrier is rough, as any over 3 eV is, since a potential learns few cells that are so squeezed. PET-OMat takes no spins as input, and learned mostly from parallel ones.", "In the supercell the potential has 2.99 eV for the saddle that limits its own easiest path, and on the same structures, with no atom moved, a second potential, MACE-MPA-0, has 2.62 eV.", "The remaining notes are on the crystal's structure and ground state.", "The magnetic order is undecided, since the lowest states are too close to rank with confidence. DFT often gives a metal weak moments, outside its 4f shells, that the real one lacks, so this one's may not be real. In the real crystal, ordered 4f spins can induce such weak moments, and set their order.", "A further run with spin–orbit coupling ended with markedly other moments than the ground state's, which may or may not be the coupling's doing."]}, "run_times": {"this_property": ["The learned potential PET-OMat, relaxations and nudged elastic bands for a vacancy's hops, then single points of the smaller cell in MACE-MPA-0 (65 atoms, at least 6 paths, minima and saddles relaxed again with 263 atoms): 3.8 min on 16 vCPUs (AMD EPYC).", "The learned potential PET-OMat, finite-difference Hessian to precondition DFT's steps, 4 runs (65 atoms): 26 to 59 s each on 4 vCPUs, summing to 3.4 min.", "Our DFT code, r²SCAN single point, 24 runs (65 atoms, 72 k-points, spin-polarised): 2.0 to 10 min each on 16 vCPUs, summing to 1.9 h.", "Together these used 31 vCPU-hours."]}}